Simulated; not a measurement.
{"formula": "K2PaNpO6", "space_group": "Fm-3m", "property": "Bader charges", "method": {"name": "r²SCAN, with Bader's analysis of the density", "program": "our DFT code", "known_error": "In our tests on over 100 crystals, our DFT code's and VASP's mean charges of an element differed by 0.01 e in the median, and by about 0.3 e at most, in perchlorates, where our DFT code's match a calculation with all the electrons."}, "notes": ["A Bader charge is not an oxidation state: in a salt it's usually smaller, and in an alloy it also counts how the atoms share the space.", "Our own script averages the atoms' charges, and gives any maximum of the density on a bond between two like atoms of a non-metal or metalloid to those atoms.", "The values leave out spin–orbit coupling.", "The remaining notes are on the crystal's structure and ground state.", "Few compounds of Pa have been made, so a missing competing phase is likelier than usual.", "A partly filled 5f shell has several states in r²SCAN, and a calculation can end in one that is up to 0.1 eV per atom above the lowest, with another gap and another ranking of the magnetic orders.", "The ground state's moments on neptunium are the spins alone, without the orbital moments that spin–orbit coupling brings. The real moments on neptunium, and their order, may be quite different, or they may vanish.", "r²SCAN puts the filled 5f levels of neptunium too high and the empty ones too low, so the real gap may be much wider than r²SCAN's, as it was by 1.5 to 2 eV in our tests of three dioxides.", "With spin–orbit coupling a gap in r²SCAN is usually too narrow, so it needn't be nearer the real one than the gap without.", "r²SCAN can choose the wrong magnetic order, or give one to a crystal that really has none."], "caution": "The crystal's structure or ground state is in some doubt; see the notes after the results.", "structure": {"cell": {"a": 8.634}, "sites": [["K", "8c", 0.25, 0.25, 0.25], ["Pa", "4a", 0, 0, 0], ["Np", "4b", 0.5, 0.5, 0.5], ["O", "24e", 0.2517, 0, 0]], "relaxed_in": "r²SCAN", "starting_structure": "a calculated one from the Alexandria database"}, "values": {"mean_charges_e": {"K": 0.85, "Pa": 2.95, "Np": 2.7, "O": -1.23}, "mean_basin_volumes_Å3": {"K": 18.5, "Pa": 15.6, "Np": 15.0, "O": 15.5}}, "ground_state": {"method": "r²SCAN", "program": "our DFT code", "energy_above_hull_meV_per_atom": 19, "magnetic_order": "ferromagnetic", "kind_of_order_is_decided_in_this_method": false}, "notes_on_the_results": {"notes": ["The remaining notes are on the crystal's structure and ground state.", "The magnetic order is undecided, since the lowest states are too close to rank with confidence.", "The gap depends on the order: in r²SCAN and on the same k-points, another state, with opposed spins and no net moment, has a gap that is 0.17 eV wider.", "A distortion to a lower symmetry strains the crystal by up to 0.5%, which is averaged out in the structure that is given."]}, "run_times": {"this_property": ["Our DFT code, r²SCAN single point with Bader charges (10 atoms, 6×6×6 k-mesh, spin-polarised): 69 s on 4 vCPUs (Intel Xeon)."]}}